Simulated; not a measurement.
{"formula": "CdGeN2", "space_group": "Pna2_1", "property": "effective masses", "method": {"name": "r²SCAN without spin–orbit coupling or phonons, as the bare bands' conductivity masses, averaged over each edge's carriers at 300 K", "program": "The DFT code and BoltzTraP2 26.3.1", "known_error": "In our tests against HSE06 with spin–orbit coupling, r²SCAN's mean masses were 8% off for the electrons of 12 semiconductors and 13% off for the holes of nine, which were mostly too light."}, "notes": ["A carrier's mass is the harmonic mean over directions.", "The distance to the next band is the least at one k-point, among the states within 0.1 eV of the edge.", "Coordinates of k are in the reciprocal axes of the conventional cell.", "The remaining notes are on the crystal's structure and ground state.", "The gap in r²SCAN is typically 20 to 30% too narrow, by our tests."], "caution": "Some of these results are doubtful; see the notes after them.", "values": {"electron_mass_mₑ": 0.16, "electron_masses_by_direction_mₑ": {"along c": 0.16, "along b": 0.16, "along a": 0.17}, "electron_density_of_states_mass_mₑ": 0.16, "effective_density_of_conduction_states_at_300_K_per_cm3": 1.5e+18, "conduction_bottom_at": "Γ", "distance_to_the_next_conduction_band_eV": 2.95, "hole_mass_mₑ": 1.5, "hole_masses_by_direction_mₑ": {"along c": 0.82, "along a": 1.9, "along b": 3.8}, "hole_density_of_states_mass_mₑ": 4.7, "effective_density_of_valence_states_at_300_K_per_cm3": 2.6e+20, "valence_top_at": "zone-boundary point k = (0, 0.5, 0.5)", "distance_to_the_next_valence_band_eV": 0.0}, "structure": {"cell": {"a": 5.613, "b": 6.892, "c": 5.426}, "sites": [["Cd", "4a", 0.0788, 0.1237, 0], ["Ge", "4a", 0.0662, 0.6254, 0.0033], ["N", "4a", 0.0476, 0.5927, 0.3435], ["N", "4a", 0.1142, 0.1576, 0.4152]], "relaxed_in": "r²SCAN", "starting_structure": "a calculated one from the Materials Project"}, "ground_state": {"method": "r²SCAN", "program": "dft", "energy_above_hull_meV_per_atom": 0, "magnetic_order": "none"}, "notes_on_the_results": {"notes": ["Two bands meet at the valence top.", "HSE06 puts the valence top at Γ, so the holes' masses may differ from these."]}, "run_times": {"this_property": ["r²SCAN single point with band energies, 2 runs (16 atoms, 48 k-points): 21 s (bands at 54 k-points) and 27 s (bands at 1 k-point) on 4 vCPUs.", "r²SCAN single point with band energies, 5 runs (16 atoms, 48 k-points): from 21 s (bands at 251 k-points) to 72 s (bands at 320 k-points) on 16 vCPUs, summing to 3.4 min.", "BoltzTraP2, band interpolation and Boltzmann transport (16 atoms, 6 bands, 794 irreducible k-points): 28 s on 4 vCPUs (AMD EPYC).", "Together these used 60 vCPU-minutes."]}}